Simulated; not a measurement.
{"formula": "AgZn2InTe4", "space_group": "I-42m", "property": "point defect", "of": {"defect": "Te vacancy"}, "method": {"name": "DD-RSH-CAM supercell at one k-point, with the atoms held where r²SCAN+rVV10 left them after a search in PBEsol, and corrected for its size", "program": "VASP 6.6.1, with our DFT code for the band gap and the permittivities, and pydefect 0.10.1 for the correction", "known_error": "Seven anion vacancies' levels were 0.2 eV from measured ones on average."}, "notes": ["Charges from +2 to −2 were calculated, in a supercell of 48 atoms whose images lie 11.7 Å apart. There, at one mean-value k-point, away from Γ, VASP relaxed 13 defect structures with PBEsol, and then, with r²SCAN+rVV10, the best at each charge that the defect held. A relaxation stops, often at its first step in the second functional, once it is predicted to gain under 4 meV more in the first or 8 meV in the second, and that gain is counted. One that runs out of steps may have up to 50 meV left. The size correction (after Kumagai and Oba) uses a static permittivity of 11.1 to 11.4 by axis.", "Only the nearest neighbours are listed, so longer bonds may be left out.", "The remaining notes are on the crystal's structure and ground state.", "r²SCAN+rVV10 puts Cu's and Ag's filled d levels too high, so such a compound's gap is typically 0.6 to 1.1 eV too narrow, and can close.", "With spin–orbit coupling a gap in r²SCAN+rVV10 is usually too narrow, so it needn't be nearer the real one than the gap without."], "caution": "Some of these results are doubtful; see the notes after them.", "values": {"host_band_gap_eV": 1.89, "stable_charges": [2, 0, -2], "transition_levels": [{"charges": "+2/0", "above_valence_band_eV": 0.44, "below_conduction_band_eV": 1.45}, {"charges": "0/-2", "above_valence_band_eV": 1.63, "below_conduction_band_eV": 0.26}]}, "structure": {"cell": {"a": 6.259, "c": 12.526}, "sites": [["Ag", "2a", 0, 0, 0], ["Zn", "4d", 0, 0.5, 0.25], ["In", "2b", 0, 0, 0.5], ["Te", "8i", 0.2472, 0.2472, 0.1335]], "relaxed_in": "r²SCAN+rVV10", "starting_structure": "a calculated one from the Materials Project"}, "ground_state": {"method": "r²SCAN+rVV10", "program": "our DFT code", "energy_above_hull_meV_per_atom": 10, "magnetic_order": "none"}, "notes_on_the_results": {"notes": ["VASP then ran DD-RSH-CAM on five of the defect's structures and on the perfect cell, with the atoms held. Those are the states that were stable in r²SCAN or might become so, and the hybrid hasn't tested any other charge. The valence-band top is the perfect cell's highest level, moved by r²SCAN's step from its k-point to the true top, and the gap of 1.9 eV is DD-RSH-CAM's by our DFT code. These values leave out spin–orbit coupling, which narrows the ground state's gap by 0.24 eV. DD-RSH-CAM's share of exact exchange falls from 100% at short range to 12% at long range, which is the inverse of the crystal's electronic permittivity, and is half way between at 0.4 Å.", "As the Fermi level rises through the gap, the defect's charge goes from +2 to 0, then −2. (+2/0) lies 0.44 eV above the valence-band top and 1.45 eV below the conduction-band bottom. It takes more than one electron at once (negative U), and there the charge +1 lies 0.30 eV higher. (0/−2) lies 1.63 eV above the valence-band top and 0.26 eV below the conduction-band bottom. It takes more than one electron at once (negative U), and there the charge −1 lies 0.23 eV higher.", "Counting from the valence-band top, the study from r²SCAN+rVV10's energies, in HSE06's gap of 1.5 eV, has (+2/0) at 0.21 eV; (0/−2) at 1.29 eV. That puts (+2/0) 1.32 eV and (0/−2) 0.24 eV below HSE06's conduction-band bottom.", "At a charge of +2, its 2 nearest Zn (at first 2.65 Å away) move about 0.7 Å outwards, its nearest Ag (at first 2.75 Å away) moves about 0.5 Å outwards, and its nearest In (at first 2.79 Å away) moves about 0.7 Å outwards. At a charge of 0, one In atom nearby moves 1.1 Å towards the site, and then has 1 Ag at 2.81 Å and 3 Te at 2.98 to 3.09 Å. At a charge of −2, one Ag atom nearby moves 1.5 Å towards the site, and then has 2 Zn at 2.73 to 2.79 Å, 1 In at 2.75 Å and 1 Te at 3.07 Å.", "That near the conduction-band bottom, and at so high a charge, (0/−2) may not lie in the gap at all, given the error of the correction for the cell's size."]}, "run_times": {"this_property": ["Our DFT code, r²SCAN DFPT permittivity and Born charges with their ground state (8 atoms, 5×5×5 k-mesh, 7×7×7 k-mesh for the density and further k-points of its own for the field's response): 4.7 min on 4 vCPUs (Intel Xeon 6975P-C).", "Our DFT code, RPA@r²SCAN dielectric matrix at one q-point with its ground state (8 atoms, 4 k-points, 1,024 empty bands, 150 eV screening cutoff): 40 s on 16 vCPUs (AMD EPYC).", "Our DFT code, DD-RSH-CAM single point (8 atoms, 75 k-points): 60 s on 16 vCPUs (AMD EPYC).", "Our DFT code, DD-RSH-CAM's screened stand-in single point with band energies (8 atoms, 75 k-points, bands at 3 k-points): 1.8 min on 16 vCPUs (AMD EPYC).", "Our DFT code, r²SCAN single point, 2 runs (8 atoms): 7 s (36 k-points) and 28 s (147 k-points) on 4 vCPUs.", "Our DFT code, r²SCAN single point with band energies, 2 runs (8 atoms, 36 k-points): 11 s (bands at 10 k-points) and 14 s (bands at 39 k-points) on 4 vCPUs (Intel Xeon 6975P-C).", "Our DFT code, HSE06 single point with band energies (8 atoms, 75 k-points, bands at 3 k-points): 88 s on 16 vCPUs (AMD EPYC).", "Our DFT code, r²SCAN single point with band energies (8 atoms, 75 k-points, bands at 4 k-points): 11 s on 4 vCPUs (AMD EPYC).", "Our DFT code, r²SCAN DFPT Γ-point phonons, permittivity and Born charges with their ground state (8 atoms, 5×5×5 k-mesh, 7×7×7 k-mesh for the density and further k-points of its own for the field's response): 1.7 min on 16 vCPUs (AMD EPYC).", "pydefect, finite-size charge corrections, 18 runs: 1 to 4 s each on 4 vCPUs, summing to 41 s.", "Its runs, timed or not, include those on the perfect crystal, and the semilocal search for the defect's structures."]}}